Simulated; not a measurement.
{"property": "XPS core-level shifts at a defect", "host": "zinc-blende ZnSe", "formula": "ZnSe", "space_group": "F-43m", "defect": "Ti on a site of Zn", "symbol": "Ti_Zn(+2)", "charge": 2, "series": ["Core-level shifts of the host's atoms around a guest on a site of Zn in zinc-blende ZnSe"], "method": "Every value is calculated by DFT, and not measured, in the plane-wave PAW program VASP 6.6.1. The cell has 216 sites, on a lattice from r²SCAN in our DFT code, with one mean-value k-point, a cutoff of 320 eV, a finer grid for the density than usual and the PAW files Se_GW, Ti_sv and Zn. The start is the lowest state of this charge in an earlier search of many sites, shapes and spins, in r²SCAN and HSE06. Its relaxation is in the meta-GGA r²SCAN, as a closed shell. That state's bonds, charges and core levels are used to choose at most three atoms, within 5.5 Å of the defect. On that structure, r²SCAN, the screened hybrid HSE06 and the GGA PBEsol give each one's binding energy as the difference of two total energies (ΔSCF), without and with a whole core hole. Its electron leaves the cell, the valence electrons relax, and the atoms and the other core electrons are held. The hole has no spin, and there is no spin–orbit coupling. Such an energy holds a constant of the PAW file, so only its shift is given, from a reference in the same supercell. Our own code aligns each cell with the perfect one by its far atoms' core levels, and takes out the potential of a charged defect's images, as Kumagai and Oba's point charges (Phys. Rev. B 89, 195205) in the crystal's calculated static permittivity. Bader charges are from critic2, with the smooth valence density summed in the whole density's basins, so they can differ from all-electron ones. The warm-ups start from neutral atoms' density, which in a charged cell draws a harmless warning from VASP's mixer (BRMIX).", "definitions": "A positive shift is to a higher binding energy. It's that between two peaks of one sample, with one Fermi level, in the limit of few defects. A defect that moves the Fermi level also moves all the peaks together, which isn't counted. A charged defect's own potential is counted, with no screening by free carriers or by a nearby defect of the other sign. The initial-state part is from the Kohn–Sham core level in the ground state, and the screening part is the rest, which is negative where the electrons screen the hole better than at the reference. The final state is the one that an SCF with a closed shell reached, and there are no satellites, widths or intensities. Few atoms lie beside a dilute defect, so a shift doesn't show that its peak could be seen. A small v is a vacancy.", "lab_check": "This method missed its lab check, whose mark was a mean miss of 25%. On 36 shifts of a host's atom with one or two known bonds changed, r²SCAN's mean miss was 0.63 eV, or 56% of the measured shifts' mean size (59% in HSE06 and 52% in PBEsol). Of the 34 that were measured at 0.3 eV or more, it gave 33 the right sign and 1 almost no shift, but it gave the smaller shift of Si–H in silicon the wrong sign. All are lines of O, C, Si, Ge or As, so no metal's line was checked, and none was measured at a lone defect in a bulk crystal. They are of the same bond at a surface, at an interface or in a film, where its strain, screening and charge differ. Our shift was too large in 13 of the 14 where our defect was charged (mostly O–H), and too small in 15 of the 22 where it was neutral. On 6 shifts between two forms of a guest, mostly in heavily doped or implanted samples, r²SCAN's mean miss was 2.55 eV (89%), with every sign right. Most of that miss is from two shifts in SiO₂ between forms of opposite charge, which it made about 2.5 times too large.", "known_error": "In our tests in r²SCAN, a cell about twice as large moved 35 shifts at 16 charged defects by a mean 0.02 eV (1.5% of their mean size) and at most 0.08, and 12 shifts at 6 neutral ones by a mean 0.04 eV (6%) and at most 0.15, at a deep defect in silicon. A cutoff of 600 eV with harder PAW files for the light elements moved 20 shifts by a mean 0.01 eV (0.7%). Like atoms' core levels in the perfect cells differ by up to 0.04 eV, and mostly by under 0.01, so a shift of under 0.1 eV means little. Searching 47 defects again, with three times the random moves, found a state that was over 0.1 eV lower at 5 of their 154 stable charges (3%), all in oxides.", "notes": ["Ti's own line isn't given, as this defect is the reference for Ti's other forms in this crystal."], "lines": [{"line": "Se 3d", "atom": "Se5", "which": "the Se whose bonds the defect changes most, or one of several such, which is on or near a site of its own, 2.4 Å from the nearest part of the defect", "neighbours_in_r²SCAN": "1 Ti at 2.42 Å and 3 Zn at 2.57 to 2.58 Å", "Bader_charge_in_r²SCAN_e": -0.86, "against": "the line of Se in the perfect crystal", "shift_eV": {"r²SCAN": 0.94, "HSE06": 1.05, "PBEsol": 0.84}, "agreement_between_methods": "The three methods agree on the sign. They span 0.21 eV, or 22% of their mean size.", "parts_in_r²SCAN_eV": {"initial_state": 1.09, "screening": -0.15}, "alignment_and_images_included_in_r²SCAN_eV": 0.5, "reference_sites_in_r²SCAN": [{"neighbours": "4 Zn at 2.45 Å", "Bader_charge_e": -0.8}]}, {"line": "Zn 2p", "atom": "Zn11", "which": "of the Zn at and around the defect, the one with the largest initial-state shift, which is on or near a site of its own, 4.1 Å from the nearest part of the defect", "neighbours_in_r²SCAN": "4 Se at 2.42 to 2.58 Å", "Bader_charge_in_r²SCAN_e": 0.8, "against": "the line of Zn in the perfect crystal", "shift_eV": {"r²SCAN": 0.73, "HSE06": 0.76, "PBEsol": 0.68}, "agreement_between_methods": "The three methods agree on the sign. They span 0.08 eV, or 11% of their mean size.", "parts_in_r²SCAN_eV": {"initial_state": 0.76, "screening": -0.03}, "alignment_and_images_included_in_r²SCAN_eV": 0.49, "reference_sites_in_r²SCAN": [{"neighbours": "4 Se at 2.45 Å", "Bader_charge_e": 0.8}]}], "structure_in_r²SCAN": {"shape": "One Ti lies on a 4-fold site of Zn, with 4 Se at 2.42 Å.", "largest_force_eV_per_Å": 0.02, "triplet_above_the_closed_shell_at_this_structure_and_k_point_eV": 1.04, "nearest_and_most_shifted_atoms": {"columns": "atom, x, y and z (Å from the defect's middle), Bader charge (e), and initial-state shift (eV; Se 3d and Zn 2p) from its own site in the perfect crystal, or for one of the defect's own atoms from its reference", "rows": ["Ti1 0.000 0.000 0.000 +1.65 –", "Se2 -1.396 -1.396 1.395 -0.86 +1.08", "Se3 1.395 1.395 1.400 -0.86 +1.09", "Se4 1.395 -1.400 -1.395 -0.86 +1.09", "Se5 -1.401 1.395 -1.396 -0.86 +1.09", "Zn6 0.066 2.891 -2.890 +0.80 +0.76", "Zn7 2.891 0.067 -2.893 +0.80 +0.76", "Zn8 2.894 2.893 -0.068 +0.80 +0.76", "Zn9 -0.073 -2.896 -2.890 +0.80 +0.76", "Zn10 -2.895 2.891 0.071 +0.80 +0.76", "Zn11 2.893 -0.073 2.898 +0.80 +0.76", "Zn12 -0.073 2.892 2.898 +0.80 +0.76", "Zn13 2.894 -2.897 0.073 +0.80 +0.76", "Zn14 -2.898 -0.072 -2.893 +0.80 +0.76", "Zn15 -2.895 -2.897 -0.069 +0.80 +0.76", "Zn16 -2.899 0.068 2.897 +0.80 +0.76"]}, "primitive_cell_Å": ["2.8333 -2.8333 0.0000", "-2.8333 0.0000 -2.8333", "2.8333 2.8333 0.0000"], "supercell_matrix": [[-3, 0, 3], [-3, 0, -3], [-3, -6, -3]], "nearest_image_Å": 17}, "run_times": ["r²SCAN relaxation in VASP, with core levels and a triplet's single point (216 atoms): 2,706 s on 16 vCPUs (Intel Xeon).", "r²SCAN relaxation of the perfect cell in VASP, with core levels (216 atoms): 1,270 s on 16 vCPUs (AMD EPYC).", "r²SCAN single point in VASP, and its Bader charges in critic2, 2 runs (216 atoms): 962 to 1,508 s each on 16 vCPUs (AMD EPYC, Intel Xeon).", "r²SCAN single points without a core hole and with each, in VASP, from a semilocal warm-up, 3 runs (216 atoms): 1,303 to 2,668 s each on 16 vCPUs (Intel Xeon).", "HSE06 single point without a core hole, in VASP, from a semilocal warm-up, 2 runs (216 atoms): 5,450 to 6,090 s each on 16 vCPUs (AMD EPYC, Intel Xeon).", "HSE06 single point with a core hole, in VASP, from a semilocal warm-up, 4 runs (216 atoms): 5,839 to 7,022 s each on 16 vCPUs (AMD EPYC, Intel Xeon).", "PBEsol single points without a core hole and with each, in VASP, from a semilocal warm-up, 3 runs (216 atoms): 960 to 1,555 s each on 16 vCPUs (AMD EPYC, Intel Xeon).", "PBEsol single point without a core hole, in VASP, from a semilocal warm-up (216 atoms): 450 s on 16 vCPUs (AMD EPYC)."]}